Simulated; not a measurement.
{"formula": "Zr3CoIr", "space_group": "C2/m", "property": "orbital make-up of the electronic states", "method": {"name": "r²SCAN, with Löwdin's projections of the states", "program": "our DFT code", "known_error": "In our tests on 61 crystals, our DFT code and VASP agreed within 0.05 eV on a centre and 1 point on a share nine times in ten, but another choice of orbitals often changes a share by 10 to 60% of itself, and typically moves a centre by 0.1 eV, or by 0.3 for an early metal's d and 0.7 for a metal's p."}, "notes": ["Our DFT code projects the states on free atoms' orbitals, made orthogonal by Löwdin's method, and our own script averages over energy, so counts and shares are approximate.", "A shell's centre is the mean energy of the middle 80% of its filled states, over all its element's atoms, and its marks are the means around their 10% and 90% points. Its count includes its share of the bonds, so a formally empty shell has one too.", "Energies are from the Fermi level, and states are counted down to −12 eV, or −17 for Zr 4d. A shell may have gaps between its marks, so its centre is a mean and needn't be a level. Weight in a distant band can pull a mark far out, and the centre too.", "Densities of states are of both spins, and are converged to about 5%, except beside narrow peaks and in dips. Those at the Fermi level are averaged over about 0.1 eV, so beside a steep edge they take in its tail.", "The rest of the states lies in shells that aren't named, such as most elements' outer s, or in no orbital, as between the atoms. Most metals' empty p shells aren't projected on, so their neighbours' counts and shares take in part of that weight.", "These states are calculated without spin–orbit coupling, which would split Ir 5d.", "The remaining notes are on the crystal's structure and ground state.", "r²SCAN puts the magnetic metals Cr, Fe and Co too low in energy beside many of their compounds, so one that has been made can seem unstable, most of all where that element is among its competing phases."], "caution": "The crystal's structure or ground state is in some doubt; see the notes after the results.", "structure": {"cell": {"a": 9.264, "b": 5.715, "c": 7.887, "beta": 115.58}, "sites": [["Zr", "4i", -0.0012, 0, 0.2175], ["Zr", "4i", 0.2971, 0, 0.6414], ["Zr", "4i", 0.3088, 0, 0.1664], ["Co", "4g", 0, 0.3088, 0], ["Ir", "4h", 0, 0.2583, 0.5]], "relaxed_in": "r²SCAN", "starting_structure": "a calculated one from the Alexandria database"}, "values": {"filled_shells": {"Zr 4d": {"electrons_per_atom": 3.1, "centre_eV": -2.13, "lower_mark_eV": -4.4, "upper_mark_eV": -0.3}, "Co 3d": {"electrons_per_atom": 7.9, "centre_eV": -2.05, "lower_mark_eV": -3.2, "upper_mark_eV": -0.8}, "Ir 5d": {"electrons_per_atom": 7.9, "centre_eV": -3.37, "lower_mark_eV": -4.6, "upper_mark_eV": -1.6}}, "states_at_the_fermi_level_per_eV_per_atom": 0.86, "mean_states_per_eV_per_atom_in_ranges_from_the_fermi_level": {"−1.5 to 0 eV": 0.94, "−0.3 to 0 eV": 0.88, "0 to 0.3 eV": 0.89, "0 to 1.5 eV": 1.0}, "shares_at_the_fermi_level_percent": {"Zr 4d": 64, "Co 3d": 15, "Ir 5d": 6, "the rest": 15}, "states_at_the_fermi_level_per_eV_per_atom_of_its_element": {"Zr 4d": 0.92, "Co 3d": 0.63, "Ir 5d": 0.27}}, "ground_state": {"method": "r²SCAN", "program": "our DFT code", "energy_above_hull_meV_per_atom": 147, "magnetic_order": "ferromagnetic", "kind_of_order_is_decided_in_this_method": false}, "notes_on_the_results": {"notes": ["Within 1.5 eV of the Fermi level the density of states, per eV and atom and averaged over about 0.1 eV, is highest (1.20) at +0.85 eV. Within 1.5 eV of the Fermi level it is lowest (0.79) at +0.40 eV.", "The remaining notes are on the crystal's structure and ground state.", "The magnetic order is undecided, since the lowest states are too close to rank with confidence. DFT often gives a metal weak moments that the real one lacks, so this one's may not be real."]}, "run_times": {"this_property": ["Our DFT code, r²SCAN single point with density of states (10 atoms, 8×8×8 k-mesh, 15×15×15 k-mesh for the density of states, spin-polarised): 4.7 min on 16 vCPUs (Intel Xeon)."]}}